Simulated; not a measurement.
{"reaction": "Ba(iPr-amd)2 → Ba(iPr-amd) + iPr-amd", "what": "Loss of iPr-amd from bis(N,N'-diisopropylacetamidinato)barium as a radical, in the gas", "ligands": {"iPr-amd": "N,N'-diisopropylacetamidinato"}, "about": "Each species is calculated as one uncharged molecule in vacuum, in its lowest form found, whatever its form in a real solid, liquid or vapour. Molecules are chosen to fill series, and some have never been made.", "series": ["Loss of iPr-amd from M(iPr-amd)2 as a radical, in the gas", "Loss of X from BaX2 as a radical, in the gas"], "method": {"program": "The DFT code, in Gaussian basis sets, with all electrons and scalar relativity (X2C).", "structures": "Shapes, conformers and spins were searched with the learned potential OrbMol-v2. The lowest few of each spin were then relaxed in PBE0-D3(BJ), which also gave the harmonic vibrations. That used x2c-TZVPPall on C and H, and the energies' basis on other atoms.", "energies": "Single points on those structures, each with a search for lower electronic states, in x2c-TZVPPall (quadruple zeta from K on) with added diffuse functions, and with no counterpoise correction. Open shells are unrestricted, and so is a singlet where that lowers it. Each species has the spin that is lowest in ωB97M-V, which is the main method. ωB97M(2) is a double hybrid.", "thermal_terms": "An ideal gas at 1 bar, of rigid rotors with PBE0-D3(BJ)'s unscaled harmonic vibrations. The entropy of modes under about 100 cm⁻¹ is damped by Grimme's formula. Only one conformer counts, so entropies and free energies of floppy molecules are rough. All the methods share these terms, and the spin–orbit shift.", "charges_and_bond_orders": "Intrinsic charges and spin populations come from the DFT code's own form of intrinsic atomic orbitals, and bond orders are Wiberg–Mayer indices in similar orbitals.", "spin_orbit_coupling": "Its shift is that of self-consistent two-component PBE0, in a triple-zeta basis with spin–orbit core potentials on heavy atoms. A light degenerate radical has its first-order lowering instead, and a free F, Cl or Br atom has its hydride's shift plus that lowering (an atom's from the DFT code's built-in PBE atom)."}, "check_against_measurements": "This reaction counts as unchecked, as the check had too few cases like it. On 36 measured main-group bond enthalpies (nearly all to H, halogens or alkyls, and none of them to Ga or In), ωB97M-V is off by a mean of 10 kJ/mol (3.1%), and passes the marks that were set beforehand.", "check_of_the_search": "Of 139 random reactions that were searched again, with 2.5 times the effort and other random starts, 0 of 263 species and 2 of 32 saddles came out over 4 kJ/mol lower. The largest fall in a barrier was 41 kJ/mol (13%). The reaction enthalpies moved by a mean of 0.1 kJ/mol (0.04%). That leaves out 1 whose repeat hadn't ended.", "products_less_reactants": {"enthalpy_at_298_K_kJ_per_mol": {"ωB97M-V": 400.6, "PBE0-D3(BJ)": 375.1, "r²SCAN-D4": 366.5, "ωB97M(2)": 388.3}, "agreement": "The 4 values agree on its sign. They span 34 kJ/mol, or 9% of ωB97M-V's.", "its_parts_kJ_per_mol": {"ωB97M-V electronic energy": 406.9, "spin–orbit shift": 0.2, "PBE0-D3(BJ) zero-point energy": -5.6, "heating to 298 K": -0.9}, "PBE0-D3(BJ)_entropy_at_298_K_J_per_mol_K": 231, "ωB97M-V_Gibbs_energy_at_1_bar_kJ_per_mol": {"298 K": 332, "500 K": 282, "700 K": 233}, "D3(BJ)_dispersion's_part_of_PBE0's_value_kJ_per_mol": 34.7}, "the_broken_bond_in_PBE0-D3(BJ)": {"ligand": "iPr-amd", "binds": "by 2 of its 2 possible donor atoms", "distances_Å": {"Ba–N": [2.605, 2.642]}, "sum_of_those_bonds'_orders": 0.36, "ligand's_intrinsic_charge_e": -0.91, "ligand's_Bader_charge_e": -0.79, "electronic_energy_to_part_the_unrelaxed_fragments_kJ_per_mol": 412, "their_relaxation_afterwards_kJ_per_mol": {"the rest": -6, "the ligand": -27}}, "ceilings_on_the_rate": {"method": "A rough ceiling, as no path was searched: the equilibrium constant, times the rate at which the two products would rejoin if every collision of hard spheres 5 Å across did so, and at most kT/h. A barrier to rejoining, a change of spin or the need to line up makes the real rate lower, perhaps by powers of ten. It's the forward rate alone, in the high-pressure limit, so a small molecule at a reactor's pressure can be far slower, and a surface far faster. The rates aren't checked against measurements, and an error of 10 kJ/mol changes one 8-fold at 300 °C. The methods share their entropies, whose error can be tenfold too, and isn't in the spread.", "200 °C": {"log10_of_the_rate_per_s": {"ωB97M-V": -22.3, "PBE0-D3(BJ)": -19.5, "r²SCAN-D4": -18.5, "ωB97M(2)": -20.9}, "spread_across_methods_in_powers_of_ten": 3.8, "in_ωB97M-V": {"set_by": "the products' parting", "ΔH_kJ_per_mol": 398, "log10_of_the_prefactor_of_exp(−ΔH/RT)_per_s": 21.7}}, "300 °C": {"log10_of_the_rate_per_s": {"ωB97M-V": -14.5, "PBE0-D3(BJ)": -12.2, "r²SCAN-D4": -11.4, "ωB97M(2)": -13.4}, "spread_across_methods_in_powers_of_ten": 3.1, "in_ωB97M-V": {"set_by": "the products' parting", "ΔH_kJ_per_mol": 397, "log10_of_the_prefactor_of_exp(−ΔH/RT)_per_s": 21.6}}, "400 °C": {"log10_of_the_rate_per_s": {"ωB97M-V": -9.1, "PBE0-D3(BJ)": -7.1, "r²SCAN-D4": -6.4, "ωB97M(2)": -8.1}, "spread_across_methods_in_powers_of_ten": 2.6, "in_ωB97M-V": {"set_by": "the products' parting", "ΔH_kJ_per_mol": 395, "log10_of_the_prefactor_of_exp(−ΔH/RT)_per_s": 21.6}}}, "species": [{"species": "Ba(iPr-amd)2", "name": "bis(N,N'-diisopropylacetamidinato)barium", "formula": "C16H34BaN4", "spin": "singlet", "starts_relaxed": {"by the learned potential": 56, "by DFT, until clearly higher": 3}, "in_PBE0-D3(BJ)": {"bonds_to_the_centre": [{"ligand": "iPr-amd", "count": 2, "binds": "by 2 of its 2 possible donor atoms", "distances_Å": {"Ba–N": [2.605, 2.642]}, "sum_of_those_bonds'_orders": 0.36, "ligand's_intrinsic_charge_e": -0.91}], "angles_degrees": {"N–Ba–N": [51, 100, 102, 138]}, "centre's_charge_e": {"intrinsic": 1.81, "Bader": 1.57}, "dipole_moment_D": 2.13, "highest_filled_level_eV": -5.1, "orbital_gap_eV": 4.42, "zero_point_energy_kJ_per_mol": 1276.1, "entropy_at_298_K_J_per_mol_K": 751, "strongest_harmonic_infrared_bands_[cm⁻¹,km/mol]": [[1459, 160], [1565, 1191], [3034, 177], [3113, 277], [3124, 232]], "atoms_Å": "Ba 0.000 0.000 0.000; C -1.572 2.508 2.662; C -0.139 2.978 2.458; C -0.123 4.465 2.118; N 0.459 2.182 1.417; C 1.773 2.091 1.258; C 2.752 2.742 2.208; N 2.204 1.369 0.232; C 3.611 1.143 0.007; C 3.887 1.163 -1.490; C 4.065 -0.183 0.613; H -2.141 2.630 1.735; H -2.075 3.080 3.443; H -1.597 1.454 2.947; H 0.375 2.845 3.424; H -0.604 5.060 2.899; H 0.897 4.831 1.990; H -0.655 4.632 1.178; H 3.309 3.531 1.697; H 2.258 3.185 3.068; H 3.479 2.014 2.569; H 4.219 1.941 0.453; H 4.946 1.003 -1.703; H 3.321 0.373 -1.990; H 3.584 2.118 -1.922; H 3.486 -1.006 0.184; H 5.124 -0.371 0.422; H 3.903 -0.194 1.692; C 1.773 -2.543 -2.496; C 1.723 -3.260 -1.155; C 1.086 -4.636 -1.325; N 0.989 -2.439 -0.227; C 1.078 -2.599 1.087; C 2.023 -3.594 1.721; N 0.314 -1.818 1.839; C 0.384 -1.855 3.280; C 1.321 -0.778 3.818; C -1.015 -1.675 3.850; H 2.320 -3.123 -3.242; H 0.758 -2.381 -2.873; H 2.264 -1.572 -2.398; H 2.768 -3.406 -0.838; H 1.060 -5.179 -0.379; H 0.055 -4.524 -1.670; H 1.632 -5.243 -2.053; H 2.647 -3.107 2.471; H 1.461 -4.381 2.227; H 2.675 -4.064 0.991; H 0.750 -2.827 3.635; H 1.357 -0.785 4.911; H 0.983 0.209 3.491; H 2.336 -0.920 3.441; H -1.428 -0.709 3.545; H -1.683 -2.456 3.483; H -1.008 -1.705 4.942"}}, {"species": "Ba(iPr-amd)", "name": "(N,N'-diisopropylacetamidinato)barium", "formula": "C8H17BaN2", "spin": "doublet", "⟨S²⟩_in_ωB97M-V": 0.751, "starts_relaxed": {"by the learned potential": 32, "by DFT, until clearly higher": 2}, "in_PBE0-D3(BJ)": {"bonds_to_the_centre": [{"ligand": "iPr-amd", "count": 1, "binds": "by 2 of its 2 possible donor atoms", "distances_Å": {"Ba–N": [2.553, 2.553]}, "sum_of_those_bonds'_orders": 0.39, "ligand's_intrinsic_charge_e": -0.96}], "angles_degrees": {"N–Ba–N": [52]}, "centre's_charge_e": {"intrinsic": 0.96, "Bader": 0.81}, "centre's_intrinsic_spin_population": 0.94, "dipole_moment_D": 1.68, "highest_filled_level_eV": -2.85, "orbital_gap_eV": 1.69, "zero_point_energy_kJ_per_mol": 637.7, "entropy_at_298_K_J_per_mol_K": 515, "strongest_harmonic_infrared_bands_[cm⁻¹,km/mol]": [[1243, 98], [1504, 95], [1552, 302], [3114, 128], [3125, 116]], "atoms_Å": "Ba 0.000 0.000 0.000; C 2.938 1.330 2.324; C 3.517 1.046 0.947; C 4.499 -0.120 1.019; N 2.430 0.781 0.037; C 2.555 0.875 -1.282; C 3.834 1.319 -1.948; N 1.489 0.545 -2.001; C 1.482 0.649 -3.441; C 0.583 -0.438 -4.012; C 1.002 2.023 -3.897; H 2.245 2.174 2.287; H 2.394 0.456 2.696; H 3.724 1.561 3.046; H 4.074 1.945 0.645; H 4.944 -0.326 0.044; H 3.977 -1.023 1.344; H 5.306 0.085 1.726; H 3.635 2.083 -2.699; H 4.297 0.473 -2.461; H 4.553 1.714 -1.236; H 2.487 0.486 -3.851; H 0.560 -0.401 -5.103; H -0.443 -0.310 -3.653; H 0.929 -1.427 -3.706; H 0.999 2.103 -4.987; H 1.635 2.818 -3.498; H -0.015 2.200 -3.538"}}, {"species": "iPr-amd", "name": "the neutral radical of the N,N'-diisopropylacetamidinato ligand", "formula": "C8H17N2", "smiles": "CC([N]C(C)C)=NC(C)C", "spin": "doublet", "⟨S²⟩_in_ωB97M-V": 0.785}], "run_times": ["search over shapes, conformers and spins, with the learned potential OrbMol-v2, 3 runs (27 to 55 atoms): 97 to 408 s each on 4 vCPUs (AMD EPYC, Intel Xeon).", "PBE0-D3(BJ) relaxations and vibrations, in the DFT code (55 atoms): 1,352 s on 32 vCPUs (AMD EPYC).", "single points in four functionals, with PBE0's charges and bond orders, in the DFT code (55 atoms): 473 s on 32 vCPUs (AMD EPYC).", "PBE0-D3(BJ) relaxations and vibrations, in the DFT code (28 atoms): 748 s on 16 vCPUs (AMD EPYC).", "single points in four functionals, with PBE0's charges and bond orders, in the DFT code (28 atoms): 1,278 s on 16 vCPUs (Intel Xeon).", "PBE0-D3(BJ) relaxations and vibrations, in the DFT code (27 atoms): 157 s on 8 vCPUs (AMD EPYC).", "single points in four functionals, with PBE0's charges and bond orders, in the DFT code (27 atoms): 99 s on 8 vCPUs (AMD EPYC).", "PBE0 single points without and with spin–orbit coupling, in the DFT code (55 atoms): 78 s on 16 vCPUs (AMD EPYC).", "PBE0 single points without and with spin–orbit coupling, in the DFT code, 2 runs (27 to 28 atoms): 185 to 345 s each on 8 vCPUs (AMD EPYC).", "PBE0-D3(BJ) single points of the two unrelaxed fragments, in the DFT code (28 atoms): 44 s on 16 vCPUs (AMD EPYC)."]}